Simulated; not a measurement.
{"formula": "SrCuSi2", "space_group": "P2_1/m", "property": "Bader charges", "method": {"name": "r²SCAN, with Bader's analysis of the density", "program": "our DFT code", "known_error": "In our tests on over 100 crystals, our DFT code's and VASP's mean charges of an element differed by 0.01 e in the median, and by about 0.3 e at most, in perchlorates, where our DFT code's match a calculation with all the electrons."}, "notes": ["Sites are numbered by element in the order of the structure's list, and are given only where an element's atoms differ by 0.05 e or more.", "A Bader charge is not an oxidation state: in a salt it's usually smaller, and in an alloy it also counts how the atoms share the space.", "Our own script averages the atoms' charges, and gives any maximum of the density on a bond between two like atoms of a non-metal or metalloid to those atoms.", "Electrons between the atoms, as in an electride, count as an atom's unless the density has a maximum there."], "values": {"mean_charges_e": {"Sr": 1.35, "Cu": -0.34, "Si": -0.5}, "charges_of_unlike_sites_e": {"Si1": -0.72, "Si2": -0.29}, "mean_basin_volumes_Å3": {"Sr": 17.7, "Cu": 15.9, "Si": 21.7}}, "structure": {"cell": {"a": 4.394, "b": 3.968, "c": 9.062, "beta": 102.85}, "sites": [["Sr", "2e", 0.0997, 0.25, 0.2103], ["Cu", "2e", 0.3564, 0.25, 0.6468], ["Si", "2e", 0.4635, 0.25, 0.9243], ["Si", "2e", 0.8028, 0.25, 0.5069]], "relaxed_in": "r²SCAN", "starting_structure": "a calculated one from the Alexandria database"}, "ground_state": {"method": "r²SCAN", "program": "our DFT code", "energy_above_hull_meV_per_atom": 57, "magnetic_order": "none"}, "run_times": {"this_property": ["Our DFT code, r²SCAN single point with Bader charges (8 atoms, 594 k-points): 11 s on 16 vCPUs (AMD EPYC)."]}}